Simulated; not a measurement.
{"title": "The binding of V–N pairs in Cu", "host": {"structure": "face-centred cubic", "space_group": "Fm-3m (225)", "sites_in_the_supercell": 108, "its_shortest_side_Å": 10.7}, "method": "Plane-wave PAW DFT in VASP 6.6.1, at 0 K and with no zero-point energy, in one periodic supercell of the ideal crystal. The learned potential PET-MAD proposed starts, and r²SCAN relaxed them. PBEsol and RPBE are single points on those structures, scaled to each one's own volume, and might themselves prefer others. All three share r²SCAN's corrections for a denser k-mesh and for elastic images. Relaxations were at a fixed lattice, at 420 eV on a 2×2×2 shifted mesh. The pairs' began shaken, and any symmetry that they nearly ended with was then made exact. The guests' values are from final single points at 500 eV, on a 4×4×4 shifted mesh, with Gaussian smearing of 0.2 eV extrapolated to none. The denser mesh is 6×6×6 shifted, with r²SCAN's density held, so VASP warns of its stress and forces, which aren't used. The potential relaxed 33 placings of the pair, and r²SCAN 3 of those: the nearest few, and the potential's lowest. So a lower form, or a bound one further apart, can have been missed. Sites are compared without the correction for images, with a replaced atom going to the bulk. Alone, V was relaxed with spin. The pairs were relaxed with spin, from one set of starting moments. A run with spin began with a few cycles of PBEsol+U, which aren't meant to converge, so that its moments started full. No value has a U.", "definitions": "A binding energy is the total energy of the two lone guests' cells, less that of the pair's cell and the perfect one, so it's positive where they attract. It's corrected for each cell's elastic energy with its periodic images, by point dipoles in an anisotropic continuum, from r²SCAN's stresses and stiffness in all three methods. Each guest is on the site that r²SCAN found lowest for it alone, of those listed as tried, and may shift in a pair. Only the lowest place of each sort is given, and another, such as a second kind of void, can lie within 0.03 eV. The host lacks only the atoms that the guests replace. No further vacancy, antisite or third guest takes part, and nothing precipitates, though any of those may lie far lower. Spins are collinear, with no spin–orbit coupling. A relaxation volume is that by which the free crystal would swell, and a moment is that in the atom's own sphere. A guest's neighbours are the host's atoms up to 0.35 Å beyond its nearest. A lone guest's offset of under 0.1 Å from its site may only be left from a shaken start.", "lab_check": "Pairs of a substitutional and an interstitial guest missed our mark against measurements. For O with Ti, V and Ta in Nb, r²SCAN binds too weakly by 0.19, 0.14 and 0.24 eV (27, 25 and 80%), so its mean error is 37% of their mean binding, where the mark was 30%. The signs and the order are right. Those measurements (Lauf and Altstetter, Acta Metall. 27, 1979) rest on a model of trapping in alloys of a few per cent. No other host, and no interstitial but O, was checked.", "known_errors": "The cell's size is probably the largest error. Going from 108 to 256 atoms moved r²SCAN's binding energy of the closest pair by 0.004 eV (2%) for Al–Al in Cu and 0.005 (10%) for Cu–Cu in Al, but by 0.08 (48%) for Ti–O in Al, whose greatest fell by 0.06 (60%). So one of under about 0.1 eV may be the cell's, even where the methods agree. Relaxing at the coarser settings can leave 0.02 eV, which is 20% of a weak binding of 0.1 eV. In five cases, denser meshes moved r²SCAN's by up to 0.024 eV (at most 14% of a case's largest), and the other two methods', with the shared correction, by up to 0.04 (at most 42%). In two, a higher cutoff with harder datasets moved them by up to 0.008 eV (5%). Those tests moved a lone guest's relaxation volume by up to 1.3 Å³ (20%). A harder search with the same potential, from another seed, found no lower pair in 6 of 6 cases. All these tests were in Al or Cu, but for one of the self-consistent mesh in Mo. Halving the smearing moves a binding energy by 0.005 eV on average (5% of a weak one), and by up to 0.025. No second code has repeated these values.", "host's_volume_per_atom_Å³": {"r²SCAN": 11.39, "PBEsol": 11.31, "RPBE": 12.41}, "lone_guests_in_r²SCAN": {"V": {"site": "in place of Cu", "neighbours_Å": "12 Cu at 2.56", "off_its_site_Å": 0.0, "Bader_charge": 1.02, "moment_μB": 2.05, "relaxation_volume_Å³": 4.0, "principal_elastic_dipoles_eV": [4.1, 4.1, 4.1]}, "N": {"site": "between the sites", "other_sites_tried_eV_above_it": {"off-centre in a vacancy of Cu": 0.79}, "neighbours_Å": "6 Cu at 1.92", "Bader_charge": -1.2, "relaxation_volume_Å³": 10.0, "principal_elastic_dipoles_eV": [10.2, 10.2, 10.2]}}, "pairs": [{"distance_Å": 1.76, "binding_energy_eV": {"r²SCAN": 1.42, "PBEsol": 1.58, "RPBE": 1.471}, "of_which_the_corrections_eV": {"for_images": 0.012, "to_the_densest_mesh": -0.045}, "r²SCAN": {"shared_neighbours": 4, "change_in_relaxation_volume_Å³": -1.1, "host's_largest_move_Å": 0.16, "V": {"neighbours_Å": "4 Cu at 2.53, 4 Cu at 2.59, 4 Cu at 2.71", "off_its_site_Å": 0.08, "Bader_charge": 1.2, "moment_μB": 1.1}, "N": {"neighbours_Å": "4 Cu at 1.95, 1 Cu at 1.97", "Bader_charge": -1.27, "moment_μB": -0.08}}}, {"distance_Å": 3.04, "binding_energy_eV": {"r²SCAN": -0.027, "PBEsol": -0.042, "RPBE": -0.036}, "of_which_the_corrections_eV": {"for_images": 0.016, "to_the_densest_mesh": -0.021}, "r²SCAN": {"shared_neighbours": 3, "change_in_relaxation_volume_Å³": -0.2, "host's_largest_move_Å": 0.18, "V": {"neighbours_Å": "3 Cu at 2.54, 6 Cu at 2.58, 3 Cu at 2.62", "off_its_site_Å": 0.03, "Bader_charge": 1.02, "moment_μB": 2.18}, "N": {"neighbours_Å": "3 Cu at 1.91, 3 Cu at 1.94", "Bader_charge": -1.21, "moment_μB": -0.02}}}, {"distance_Å": 4.08, "binding_energy_eV": {"r²SCAN": 0.02, "PBEsol": 0.022, "RPBE": 0.023}, "of_which_the_corrections_eV": {"for_images": 0.014, "to_the_densest_mesh": -0.023}, "r²SCAN": {"shared_neighbours": 1, "change_in_relaxation_volume_Å³": -0.1, "host's_largest_move_Å": 0.15, "V": {"neighbours_Å": "1 Cu at 2.52, 1 Cu at 2.53, 4 Cu at 2.55, 2 Cu at 2.56, 4 Cu at 2.58", "off_its_site_Å": 0.04, "Bader_charge": 1.03, "moment_μB": 2.02}, "N": {"neighbours_Å": "2 Cu at 1.90, 4 Cu at 1.92", "Bader_charge": -1.21, "moment_μB": 0.0}}}], "greatest_binding_energy_of_these_eV": {"r²SCAN": 1.42, "PBEsol": 1.58, "RPBE": 1.471}, "the_methods'_agreement": {"the_closest_form": "attracts in r²SCAN, PBEsol and RPBE", "each_method's_lowest_form": "attracts in r²SCAN, PBEsol and RPBE", "methods_that_prefer_another_form_than_r²SCAN's_by_over_0.02_eV": "none"}, "pairing_constant": {"about": "The number of pairs over the product of the lone guests' numbers, all three counted per host atom, in a dilute solution at equilibrium. It's summed over the listed forms that bind, each by its number of orientations, and has no vibrational or magnetic entropy, so it's good only to an order of magnitude at best. It's less sure where a lone guest rattles on its site, as F does in Cu, whose 24 orientations could as well count as one. The guests may not move fast enough to reach it.", "log10_at_100_°C": {"r²SCAN": 20.0, "PBEsol": 22.1, "RPBE": 20.6}, "log10_at_400_°C": {"r²SCAN": 11.4, "PBEsol": 12.6, "RPBE": 11.8}}, "atoms_near_r²SCAN's_lowest_pair_Å": "V 0.00 0.00 0.00; N 0.00 0.00 1.76; Cu 1.95 0.00 1.89; Cu -1.95 0.00 1.89; Cu 0.00 1.95 1.89; Cu 0.00 -1.95 1.89; Cu 0.00 0.00 3.73; Cu 1.83 0.00 -1.74; Cu -1.83 0.00 -1.74; Cu 0.00 1.83 -1.74; Cu 0.00 -1.83 -1.74; Cu 1.83 1.83 0.04; Cu -1.83 1.83 0.04; Cu 1.83 -1.83 0.04; Cu -1.83 -1.83 0.04; Cu 1.82 1.82 3.67; Cu -1.82 1.82 3.67; Cu 1.82 -1.82 3.67; Cu -1.82 -1.82 3.67", "doubts": ["Some of these results are doubtful; see the notes after them."], "notes_on_the_results": {"doubts": ["At 3.04 and 4.08 Å, the correction to the densest mesh is over half the size of r²SCAN's binding energy, and a denser one could change it again. The methods share that correction, so their agreement doesn't test it."]}, "run_times": ["a reference's energy against its size, by r²SCAN in VASP (1 atoms): 138 s on 32 vCPUs (AMD EPYC).", "a reference's energy against its size, by PBEsol in VASP (1 atoms): 50 s on 32 vCPUs (AMD EPYC).", "a reference's energy against its size, by RPBE in VASP (1 atoms): 55 s on 32 vCPUs (AMD EPYC).", "a relaxation by r²SCAN at the quick settings, in VASP, 9 runs (108 to 109 atoms): 539 to 7,525 s each on 32 vCPUs (AMD EPYC, Intel Xeon).", "the strained host, for its stiffness, by r²SCAN in VASP, 6 runs (1 atoms): 391 to 592 s each on 32 vCPUs (AMD EPYC).", "tests of the perfect cell for a distortion and a moment, by r²SCAN in VASP (108 atoms): 4,659 s on 32 vCPUs (AMD EPYC).", "a single point by r²SCAN at the final settings, and on a denser mesh with its density held, in VASP, 9 runs (108 to 109 atoms): 1,331 to 16,428 s each on 32 vCPUs (AMD EPYC, Intel Xeon).", "a search with the learned potential PET-MAD, 6 runs: 26 to 166 s each on 8 vCPUs (AMD EPYC, Intel Xeon).", "a single point by PBEsol at the final settings, in VASP, 6 runs (108 to 109 atoms): 366 to 10,963 s each on 32 vCPUs (AMD EPYC, Intel Xeon).", "a single point by RPBE at the final settings, in VASP, 6 runs (108 to 109 atoms): 449 to 5,606 s each on 32 vCPUs (AMD EPYC, Intel Xeon)."]}